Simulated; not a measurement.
{"formula": "Bi(IO3)3", "space_group": "P2_1/c", "property": "band gap", "method": {"name": "HSE06, without phonons or spin–orbit coupling, but for the values that name the coupling", "program": "dft", "known_error": "In our tests on 56 compounds of Tl, Pb or Bi, HSE06 without spin–orbit coupling missed the measured gap by 0.5 eV on average, and was usually too wide."}, "notes": ["The change that spin–orbit coupling makes to the gap is from HSE06 made self-consistent with it.", "HSE06's band edges weren't searched for again with the coupling, so its gap with that may really be narrower.", "In our tests on 16 gaps under 4 eV, HSE06 with the coupling was 0.2 eV narrower than measured on average, and it can be 1 eV narrower in an ionic crystal.", "Coordinates of k are in the reciprocal axes of the conventional cell."], "caution": "The crystal's structure or ground state is in some doubt; see the notes after the results.", "structure": {"cell": {"a": 8.887, "b": 6.014, "c": 16.798, "beta": 114.71}, "sites": [["Bi", "4e", 0.1507, 0.2195, 0.1052], ["I", "4e", 0.071, 0.1845, 0.353], ["I", "4e", 0.3565, 0.6416, 0.5211], ["I", "4e", 0.4146, 0.5993, 0.8], ["O", "4e", 0.0611, 0.0539, 0.6991], ["O", "4e", 0.097, 0.6128, 0.6702], ["O", "4e", 0.1082, 0.1003, 0.4629], ["O", "4e", 0.1343, 0.608, 0.4912], ["O", "4e", 0.336, 0.5916, 0.8834], ["O", "4e", 0.3422, 0.1767, 0.2549], ["O", "4e", 0.357, 0.0791, 0.9455], ["O", "4e", 0.3717, 0.0076, 0.6362], ["O", "4e", 0.4028, 0.0255, 0.12]], "relaxed_in": "r²SCAN", "starting_structure": "a measured one from the Crystallography Open Database"}, "values": {"band_gap_eV": 4.25, "gap_type": "direct", "valence_top_at": "zone-boundary point k = (0.5, 0, 0)", "conduction_bottom_at": "zone-boundary point k = (0.5, 0, 0)", "least_direct_gap_eV": 4.25, "band_gap_with_spin_orbit_eV": 3.9, "least_direct_gap_with_spin_orbit_eV": 3.9}, "ground_state": {"method": "r²SCAN", "program": "dft", "energy_above_hull_meV_per_atom": 0, "band_gap_eV": 3.44, "band_gap_with_spin_orbit_eV": 3.12, "magnetic_order": "none"}, "notes_on_the_results": {"notes": ["The remaining notes are on the crystal's structure and ground state.", "The ground state's band edges weren't searched for again with spin–orbit coupling, so its gap with that may be too wide."]}, "run_times": {"this_property": ["HSE06 single point with band energies, 2 runs (52 atoms): 44 s (6 k-points, bands at 1 k-point) and 85 s (9 k-points, bands at 8 k-points) on 32 vCPUs (Intel Xeon).", "HSE06+SOC single point with band energies (52 atoms, 6 k-points, bands at 1 k-point): 6.4 min on 32 vCPUs (Intel Xeon).", "Together these used 4.5 vCPU-hours."]}}